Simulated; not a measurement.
{"formula": "BaPd(PO4)2", "space_group": "R-3", "property": "spin–orbit splittings at the band edges", "method": {"name": "r²SCAN with spin–orbit coupling", "program": "dft", "known_error": "In our tests on 11 semiconductors with no atom heavier than tellurium, r²SCAN's split-off energies were typically 5% under the measured ones (in Carrier and Wei, arXiv:cond-mat/0403409), while its gaps are usually too narrow, and its spin splittings have had only one test against measurement (Sakano et al., arXiv:1205.3005)."}, "notes": ["The bands, and so the gap, were made self-consistent with spin–orbit coupling, with no atom moved.", "The crystal has an inversion, which with time reversal keeps every level twofold, so no band's spins are split.", "Coordinates of k are in the reciprocal axes of the conventional cell.", "The remaining notes are on the crystal's structure and ground state.", "In our tests on compounds of Rh, Ir, Pd, Pt or Au with oxygen or a halogen, the gap in r²SCAN was typically 30 to 50% narrower than HSE06's, which may itself be too wide."], "structure": {"cell": {"a": 4.775, "c": 23.017}, "sites": [["Ba", "3a", 0, 0, 0], ["Pd", "3b", 0, 0, 0.5], ["P", "6c", 0, 0, 0.2383], ["O", "6c", 0, 0, 0.3044], ["O", "18f", 0.0143, 0.3653, 0.8853]], "relaxed_in": "r²SCAN", "starting_structure": "a calculated one from the Alexandria database"}, "values": {"r²SCAN_gap_without_the_coupling_eV": 2.0, "r²SCAN_gap_with_the_coupling_eV": 2.0, "valence_top_at": "near k = (0.12, 0.29, 0.46)", "conduction_bottom_at": "near k = (0.33, 0.08, 1.25)", "valence_spin_splitting_meV": 0, "valence_spin_splitting_coefficient_α_eV_Å": 0, "conduction_spin_splitting_meV": 0, "conduction_spin_splitting_coefficient_α_eV_Å": 0}, "ground_state": {"method": "r²SCAN", "program": "dft", "energy_above_hull_meV_per_atom": 2, "magnetic_order": "none"}, "notes_on_the_results": {"notes": ["Without the coupling, neither edge is a threefold level that lies clear of the other bands, so no split-off energy is given."]}, "run_times": {"this_property": ["r²SCAN+SOC single point with band energies (12 atoms, 64 k-points, with a search for the band edges over many further k-points): 11 s on 16 vCPUs (AMD EPYC)."]}}